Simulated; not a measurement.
{"formula": "C15H13BrO5S", "space_group": "P-1", "property": "band gap", "method": {"name": "HSE06, without phonons or spin–orbit coupling, but for the values that name the coupling", "program": "dft", "known_error": ""}, "notes": ["Coordinates of k are in the reciprocal axes of the conventional cell."], "structure": {"cell": {"a": 7.539, "b": 8.887, "c": 11.283, "alpha": 72.82, "beta": 89.54, "gamma": 79.66}, "sites": [["C", "2i", 0.0063, 0.3324, 0.1086], ["C", "2i", 0.1025, 0.8348, 0.7127], ["C", "2i", 0.138, 0.7119, 0.6578], ["C", "2i", 0.1446, 0.9848, 0.6498], ["C", "2i", 0.2142, 0.7414, 0.5423], ["C", "2i", 0.2209, 0.0117, 0.5342], ["C", "2i", 0.2332, 0.9603, 0.0118], ["C", "2i", 0.2477, 0.1736, 0.4625], ["C", "2i", 0.2578, 0.8875, 0.4799], ["C", "2i", 0.2802, 0.8178, 0.1063], ["C", "2i", 0.3231, 0.9809, 0.9013], ["C", "2i", 0.4168, 0.6956, 0.0922], ["C", "2i", 0.4598, 0.8623, 0.8842], ["C", "2i", 0.4703, 0.5433, 0.1954], ["C", "2i", 0.5051, 0.7208, 0.9807], ["H", "2i", 0.0571, 0.3195, 0.0209], ["H", "2i", 0.1058, 0.3709, 0.1577], ["H", "2i", 0.1199, 0.58, 0.9081], ["H", "2i", 0.1055, 0.5952, 0.7027], ["H", "2i", 0.1284, 0.0545, 0.0236], ["H", "2i", 0.2112, 0.8011, 0.1927], ["H", "2i", 0.1885, 0.2705, 0.5012], ["H", "2i", 0.3158, 0.9098, 0.3897], ["H", "2i", 0.3555, 0.4845, 0.2264], ["H", "2i", 0.3878, 0.3725, 0.0304], ["H", "2i", 0.4273, 0.5412, 0.8323], ["H", "2i", 0.471, 0.1202, 0.2021], ["H", "2i", 0.4761, 0.4325, 0.7238], ["O", "2i", 0.0246, 0.8223, 0.822], ["O", "2i", 0.0968, 0.1071, 0.7033], ["O", "2i", 0.1574, 0.2818, 0.8181], ["O", "2i", 0.3238, 0.202, 0.3651], ["O", "2i", 0.4004, 0.1787, 0.6953], ["S", "2i", 0.2552, 0.1539, 0.7774], ["Br", "2i", 0.2486, 0.5753, 0.4668]], "relaxed_in": "r²SCAN+rVV10", "starting_structure": "a measured one from the Crystallography Open Database"}, "values": {"band_gap_eV": 3.4, "gap_type": "indirect, but nearly direct", "valence_top_at": "zone-boundary point k = (0, 0.5, 0)", "conduction_bottom_at": "Γ", "least_direct_gap_eV": 3.43, "least_direct_gap_at": "zone-boundary point k = (0, 0.5, 0)", "band_gap_with_spin_orbit_eV": 3.39}, "ground_state": {"method": "r²SCAN+rVV10", "program": "dft", "energy_above_hull_meV_per_atom": 276, "band_gap_eV": 2.58, "magnetic_order": "none"}, "notes_on_the_results": {"notes": ["The gap with spin–orbit coupling is HSE06's, less the 0.01 eV that the coupling takes from the gap in r²SCAN on this structure.", "The remaining notes are on the crystal's structure and ground state.", "Its volume ends 6% smaller than in the measured structure from which it began. The calculation leaves out thermal and zero-point expansion."]}, "run_times": {"this_property": ["HSE06 single point with band energies (70 atoms, 12 k-points, bands at 6 k-points): 58 s on 32 vCPUs (Intel Xeon).", "r²SCAN single point, 2 runs (70 atoms): 17 s (18 k-points) and 41 s (60 k-points) on 16 vCPUs (Intel Xeon).", "r²SCAN single point with band energies, 2 runs (70 atoms, 18 k-points): 27 s (bands at 22 k-points) and 48 s (bands at 69 k-points) on 16 vCPUs (Intel Xeon).", "r²SCAN+SOC single point with band energies (70 atoms, 18 k-points, with a search for the band edges over many further k-points): 55 s on 16 vCPUs (Intel Xeon).", "Together these used 81 vCPU-minutes.", "Of these, the runs added for a study of the band edges with spin–orbit coupling (methods run: r²SCAN, r²SCAN+SOC) used 50 vCPU-minutes.", "A calculation may also rest on runs that weren't added for it."]}}